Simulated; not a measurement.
{"formula": "C9H13N5O6", "space_group": "P-1", "property": "orbital make-up of the electronic states", "method": {"name": "r²SCAN+rVV10, with Löwdin's projections of the states", "program": "our DFT code", "known_error": "In our tests on 61 crystals, our DFT code and VASP agreed within 0.05 eV on a centre and 1 point on a share nine times in ten, but another choice of orbitals often changes a share by 10 to 60% of itself, and typically moves a centre by 0.1 eV, or by 0.3 for an early metal's d and 0.7 for a metal's p."}, "notes": ["Our DFT code projects the states on free atoms' orbitals, made orthogonal by Löwdin's method, and our own script averages over energy, so counts and shares are approximate.", "A shell's centre is the mean energy of the middle 80% of its filled states, over all its element's atoms, and its marks are the means around their 10% and 90% points. Its count includes its share of the bonds, so a formally empty shell has one too.", "Energies are from the valence-band top, and states are counted down to −12 eV. A shell may have gaps between its marks, so its centre is a mean and needn't be a level. Weight in a distant band can pull a mark far out, and the centre too.", "The shares of the highest filled and the lowest empty state are means over any states that are degenerate with them. Those within 0.3 eV can differ, since a flatter band nearby can outweigh that state.", "The rest of the states lies in shells that aren't named, such as most elements' outer s, or in no orbital, as between the atoms.", "The remaining notes are on the crystal's structure and ground state.", "In a crystal of molecules, the gap in r²SCAN+rVV10 was typically 35 to 45% narrower than by G₀W₀ in our tests."], "caution": "Some of these results are doubtful; see the notes after them.", "structure": {"cell": {"a": 6.806, "b": 8.094, "c": 11.496, "alpha": 111.8, "beta": 91.27, "gamma": 103.98}, "sites": [["C", "2i", 0.0209, 0.2099, 0.2941], ["C", "2i", 0.0904, 0.4736, 0.2413], ["C", "2i", 0.0875, 0.9891, 0.7458], ["C", "2i", 0.1311, 0.3177, 0.4138], ["C", "2i", 0.1989, 0.5864, 0.3579], ["C", "2i", 0.2235, 0.5085, 0.4469], ["C", "2i", 0.2923, 0.7874, 0.384], ["C", "2i", 0.3372, 0.6237, 0.57], ["C", "2i", 0.4694, 0.5757, 0.8524], ["H", "2i", 0.023, 0.0494, 0.6892], ["H", "2i", 0.0734, 0.789, 0.8757], ["H", "2i", 0.0681, 0.5224, 0.1676], ["H", "2i", 0.08, 0.0653, 0.8455], ["H", "2i", 0.2277, 0.3231, 0.571], ["H", "2i", 0.2491, 1.0067, 0.7328], ["H", "2i", 0.228, 0.8194, 0.3096], ["H", "2i", 0.2581, 0.8774, 0.474], ["H", "2i", 0.3558, 0.1725, 0.0251], ["H", "2i", 0.4061, 0.3488, 0.9659], ["H", "2i", 0.4116, 0.7687, 0.5903], ["H", "2i", 0.4582, 0.2487, 0.6901], ["H", "2i", 0.482, 0.2043, 0.2107], ["O", "2i", 0.1401, 0.232, 0.4918], ["O", "2i", 0.1658, 0.7031, 0.0569], ["O", "2i", 0.2244, 0.9415, 1.0063], ["O", "2i", 0.3835, 0.9595, 0.1784], ["O", "2i", 0.3853, 0.4103, 0.8267], ["O", "2i", 0.492, 0.1707, 0.6094], ["N", "2i", 0.0086, 0.2928, 0.2135], ["N", "2i", 0.258, 0.8653, 0.0816], ["N", "2i", 0.3507, 0.5505, 0.6517], ["N", "2i", 0.4169, 0.3075, 0.0392], ["N", "2i", 0.4536, 0.656, 0.7654]], "relaxed_in": "r²SCAN+rVV10", "starting_structure": "a measured one from the Crystallography Open Database"}, "values": {"filled_shells": {"C 2p": {"electrons_per_atom": 2.5, "centre_eV": -5.38, "lower_mark_eV": -9.3, "upper_mark_eV": -1.4}, "H 1s": {"electrons_per_atom": 0.6, "centre_eV": -6.48, "lower_mark_eV": -10.8, "upper_mark_eV": -2.7}, "O 2p": {"electrons_per_atom": 4.6, "centre_eV": -3.62, "lower_mark_eV": -8.6, "upper_mark_eV": -0.8}, "N 2p": {"electrons_per_atom": 3.2, "centre_eV": -6.1, "lower_mark_eV": -10.3, "upper_mark_eV": -1.1}}, "shares_within_0.3_eV_of_the_valence_band_top_percent": {"C 2p": 40, "N 2p": 37, "O 2p": 20, "H 1s": 2, "the rest": 1}, "shares_within_0.3_eV_of_the_conduction_band_bottom_percent": {"C 2p": 50, "N 2p": 40, "O 2p": 5, "H 1s": 2, "the rest": 3}, "shares_of_the_highest_filled_state_percent": {"N 2p": 56, "C 2p": 29, "O 2p": 13, "the rest": 1}, "shares_of_the_lowest_empty_state_percent": {"C 2p": 48, "N 2p": 42, "O 2p": 5, "H 1s": 2, "the rest": 3}}, "ground_state": {"method": "r²SCAN+rVV10", "program": "our DFT code", "energy_above_hull_meV_per_atom": 307, "magnetic_order": "none"}, "notes_on_the_results": {"notes": ["What a shell has below the lowest energy that is counted, as in the 2s bands of N, O and F, is left out, so its count can be short. That limit may run through a band here, so the marks and centres of H 1s and N 2p may depend on it.", "The remaining notes are on the crystal's structure and ground state.", "Its volume ends 7% smaller than in the measured structure from which it began. The calculation leaves out thermal and zero-point expansion."]}, "run_times": {"this_property": ["Our DFT code, r²SCAN+rVV10 single point with density of states (66 atoms, 48 k-points, 432-point k-mesh for the density of states): 3.0 min on 16 vCPUs (AMD EPYC)."]}}